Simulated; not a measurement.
{"formula": "Si2ON2", "space_group": "Cmc2_1", "property": "a first look at the mean thermal expansion and, from orthorhombic up, each axis's", "method": {"name": "quasi-harmonic phonons in a learned potential, starting from the crystal as relaxed in r²SCAN", "program": "the learned potential PET-MAD", "settings": {"potential": "PET-MAD"}, "run_in": "PET-MAD", "by_quantity": ["bulk modulus: PET-MAD, Reuss's bound at 300 K, on a structure that the potential relaxed and DFT didn't", "Grüneisen parameter: PET-MAD, quasi-harmonic to first order, on a structure that the potential relaxed and DFT didn't, at 300 K", "heat capacity: PET-MAD, quasi-harmonic to first order, at constant pressure, on a structure that the potential relaxed and DFT didn't, at 300 K", "linear thermal expansion: PET-MAD, quasi-harmonic to first order, on a structure that the potential relaxed and DFT didn't, at 300 K; a mean over directions", "mean linear thermal expansion: PET-MAD, quasi-harmonic to first order, on a structure that the potential relaxed and DFT didn't; a mean over directions"], "in_general": "The potential, not DFT, relaxes the crystal, whose phonons are calculated with it pulled and pushed. Grüneisen's relation gives the expansion, at the volume of 0 K. A potential's phonons can change erratically with strain. Which axis expands most is often wrong. The potential gives the forces and stresses. Our own scripts relax the crystal and take its compliance and force constants by finite differences, phonopy interpolates those, and the scripts sum over the modes.", "caveats": ["This first-order formula was chosen here over the full quasi-harmonic one because it matched measured expansions better, and this crystal may have been among those compared."]}, "caution": "Some of these results are doubtful; see the notes after them.", "values": {"mean_linear_thermal_expansion_at_300_K_by_a_learned_potential_in_10⁻⁶/K": 0.8, "mean_linear_thermal_expansion_from_300_to_1000_K_by_a_learned_potential_in_10⁻⁶/K": 2.5, "mean_Grüneisen_parameter_at_300_K_by_a_learned_potential": 0.17, "thermal_pressure_coefficient_at_300_K_by_a_learned_potential_in_MPa/K": 0.34, "Reuss_bulk_modulus_at_300_K_by_a_learned_potential_in_GPa": "131.7 (and 127.2 at 0 K without vibrations)", "heat_capacity_at_constant_pressure_at_300_K_by_a_learned_potential_in_J/(K·mol_of_atoms)": 14.0, "thermal_expansion_along_a_at_300_K_by_a_learned_potential_in_10⁻⁶/K": -0.9, "thermal_expansion_along_b_at_300_K_by_a_learned_potential_in_10⁻⁶/K": 2.1, "thermal_expansion_along_c_at_300_K_by_a_learned_potential_in_10⁻⁶/K": 1.4}, "structure": {"cell": {"a": 8.885, "b": 5.501, "c": 4.856}, "sites": [["Si", "8b", 0.1768, 0.1506, 0], ["O", "4a", 0, 0.2108, 0.0513], ["N", "8b", 0.2183, 0.1241, 0.6552]], "relaxed_in": "r²SCAN", "starting_structure": "a measured one from the Crystallography Open Database"}, "notes_on_the_results": {"notes": ["Thermal expansion, quasi-harmonic to first order, in the learned potential PET-MAD, which learned r²SCAN. The potential itself relaxed the crystal, to 11.89 Å³ per atom, and every value here is for that structure, which DFT didn't relax. The phonons are on a dense mesh, with the crystal pulled and pushed a little. The axes are those of its cell in Cmc2_1, with a = 8.89, b = 5.50 and c = 4.87 Å. The values along them are very unsure: the length of our pulls alone can part two equivalent directions by 10 × 10⁻⁶/K, as it did when hcp Zr was treated as orthorhombic. It leaves out electrons, spins, defects, melting and other changes of phase, and any anharmonicity beyond the modes' shift with strain.", "At 300 K the mean linear coefficient is 0.8 × 10⁻⁶/K: −0.9 along a, 2.1 along b and 1.4 along c. The mean coefficient is −0.4 at 100 K, 0.0 at 200 K, 1.6 at 400 K, 2.2 at 500 K, 2.8 at 700 K, 3.2 at 1000 K and 3.4 at 1300 K, and averages 2.5 from 300 to 1000 K. The modes and the stiffness are kept as at 0 K, so a real crystal's coefficient usually rises further when hot.", "At 300 K the coefficient is the mean Grüneisen parameter, 0.17, times the heat capacity, 1.94 J/(K cm³), over three times the bulk modulus, 131.7 GPa by Reuss's bound, all at the volume that zero-point motion gives at 0 K. The first two multiply to the thermal pressure coefficient, by which the pressure rises at fixed volume: 0.34 MPa/K.", "The lowest third of the modes, at 257 cm⁻¹ on average and with 38% of their kinetic energy on Si, have a Grüneisen parameter of −0.21, and add −0.5 × 10⁻⁶/K to the mean coefficient. For the middle third (544 cm⁻¹, 61% on Si) those are 0.44 and 0.8, and for the highest (962 cm⁻¹, 64% on N) 0.99 and 0.6.", "Modes with a negative Grüneisen parameter, which stiffen as the crystal swells, take 0.8 × 10⁻⁶/K from the mean coefficient, which is 49% of what the rest adds. They lie at 185 cm⁻¹ on average, with 37% of their kinetic energy on Si.", "If the cell were held, the thermal pressure would grow by −0.06 along a, 0.47 along b and 0.48 along c, in MPa/K. The compliances that turn that into strain, at the volume of 0 K, are S₁₁ = 3.53, S₂₂ = 4.62, S₃₃ = 3.15, S₁₂ = −1.14, S₁₃ = −0.43 and S₂₃ = −0.28 per TPa.", "Zero-point motion changes the static crystal's volume by +0.77%, and warming to 300 K by a further 0.00%. That takes the bulk modulus from the static crystal's 127.2 GPa to 131.7. The heat capacity at 300 K is 14.0 J/(K·mol of atoms) at constant volume, and 14.0 at constant pressure."], "on_the_method": {"caveats": ["The phonons are on a dense mesh, with the crystal pulled and pushed a little. The axes are those of its cell in Cmc2_1, with a = 8.89, b = 5.50 and c = 4.87 Å. The values along them are very unsure: the length of our pulls alone can part two equivalent directions by 10 × 10⁻⁶/K, as it did when hcp Zr was treated as orthorhombic. It leaves out electrons, spins, defects, melting and other changes of phase, and any anharmonicity beyond the modes' shift with strain."]}}, "run_times": {"this_calculation": ["The learned potential PET-MAD, relaxation (10 atoms): 16 s on 4 vCPUs (AMD EPYC).", "The learned potential PET-MAD, relaxation, and quasi-harmonic phonons in supercells (10-atom unit cell): 2.5 min on 4 vCPUs (AMD EPYC).", "Together these used 11 vCPU-minutes."]}}